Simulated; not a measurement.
{"formula": "NiMnAsO6", "space_group": "P-31c", "property": "magnetic ground state among collinear orders", "method": {"name": "r²SCAN+U (U = 2.4 eV on Ni and 1.7 eV on Mn)", "program": "dft", "known_error": "On oxides and halides with a U in our tests, it told rightly whether a magnet has a net moment or is an antiferromagnet in 158 of 184, missed measured ordered moments by 0.3 μB on average, and gave an order to 10 of 11 that really have none. Its competing phases and elements may have used any of our builds. Put on one zero, their energies agreed within 0.13 meV per atom in nine of ten, but about one magnetic run in fifty ended in another state."}, "notes": ["The moments are spins alone, and a site's is that within a sphere whose radius is about 0.4 of its atom's shortest bond.", "The polarisation is averaged over about 0.1 eV, and is negative since it favours the spin of the negative moments."], "caution": "Some of these results are doubtful; see the notes after them.", "structure": {"cell": {"a": 4.833, "c": 8.554}, "sites": [["Ni", "2b", 0, 0, 0], ["Mn", "2c", "1/3", "2/3", 0.25], ["As", "2d", "2/3", "1/3", 0.25], ["O", "12i", 0.0089, 0.3595, 0.6334]], "relaxed_in": "r²SCAN+U (U = 2.4 eV on Ni and 1.7 eV on Mn)", "starting_structure": "a calculated one from the Alexandria database"}, "values": {"magnetic_order": "ferrimagnetic", "kind_of_order_is_decided_in_this_method": true, "net_moment_μB_per_formula_unit": 0.0, "site_moments_μB": {"Ni": 1.79, "Mn": -2.51, "O": 0.17}, "spin_polarisation_at_fermi_level_percent": -100, "whole_band_gap_of_the_insulating_spin_eV": 2.82, "list_of_orders": [{"order": "the ground state's order (spins opposed in all of the Mn–Ni pairs at 3.52 Å, none of the Ni–Ni pairs at 4.28 Å and none at 4.84 Å)", "energy_meV_per_magnetic_atom": -40}, {"order": "spins opposed in half of the Mn–Ni pairs at 3.52 Å, all of the Ni–Ni pairs at 4.28 Å and none at 4.84 Å", "energy_meV_per_magnetic_atom": -22}, {"order": "spins opposed in half of the Mn–Ni pairs at 3.52 Å, none of the Ni–Ni pairs at 4.28 Å and none at 4.84 Å", "energy_meV_per_magnetic_atom": -3.6}, {"order": "parallel spins", "energy_meV_per_magnetic_atom": 0}]}, "ground_state": {"method": "r²SCAN+U", "program": "dft", "energy_above_hull_meV_per_atom": 84}, "notes_on_the_results": {"notes": ["By their coarse meshes of k-points, the list's energies can be several meV off.", "Spins are opposed in all of the Mn–Ni pairs at 3.52 Å and in none of the Ni–Ni pairs at 4.28 Å.", "This is the lowest state found from 18 collinear starts. The list's distances and energies, per Ni or Mn atom, are from rougher runs with fewer k-points, on the structure relaxed from parallel spins. With the two compared states relaxed and with the full k-points, this state lies 41 meV per Ni or Mn atom below parallel spins. The list leaves out further states, from +21 up.", "The Mn ions lie on a symmetry axis and, by a rough count from the net moment, may have their d level partly filled. Uniform strains that split it led to no clearly lower state, but no run started from a Jahn–Teller distortion that alternates from ion to ion. So r²SCAN+U could have missed a gap that needs such a distortion, or an order of the orbitals or charges.", "The electrons with a U may settle in several states, and this is the lowest that a search found in this cell. A run that starts from free atoms' orbitals, with high parallel spins, ends instead in another metallic state. That lies 7 meV per atom above the lowest state that a search of the orbitals finds, with both on a starting guess that a learned potential had relaxed and DFT hadn't.", "It is a half-metal, with its gap in the spin of the positive moments.", "The crystal comes out as a metal with its U, which suits insulators: a U favours moments, and an order of charges or orbitals that would open a gap can be missed."]}}